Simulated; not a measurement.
{"series": "Ions by the loss of X from GaBr2X, in the gas", "what_changes": "the ligand X", "about": "These values are gathered from the members' own records, and the series may have further members that aren't given here. A pair of members is compared in the methods that have both. The methods disagree on it if two put it in opposite orders, each by more than any stated margin, and it's otherwise too close to tell if one is within that margin. Signs are counted likewise. A percentage is null where the mean size is within the margin. Agreement between methods doesn't show that they're right.", "quantities": [{"quantity": "the threshold at 0 K of dissociative attachment, with the electron on what is lost, in eV", "methods_and_checks": ["A threshold is the least energy that an electron has to bring for the parts at rest, with no barrier or resonance calculated, and a negative one means that the step gives out energy. Single points in PySCF, in a triple-zeta basis with diffuse functions (quadruple zeta for CCSD(T)), on ωB97X-D3(BJ) structures, with a shared spin–orbit shift and, unless the value is vertical, zero-point energy. A member may never have been made. Each ion has the lowest form that any start reached. Other isomers weren't searched for, and may lie lower. Thresholds of attachment aren't checked against measurements."], "members": [{"member": "e⁻ + GaHBr2 → GaBr2 + H⁻ (X = H)", "ωB97M-V": 2.4, "PBE0-D3(BJ)": 2.44, "r²SCAN-D4": 2.38, "B2GP-PLYP-D3(BJ)": 2.58, "CCSD(T)": 2.5}, {"member": "e⁻ + GaMeBr2 → GaBr2 + CH3⁻ (X = Me)", "ωB97M-V": 3.05, "PBE0-D3(BJ)": 3.08, "r²SCAN-D4": 2.99, "B2GP-PLYP-D3(BJ)": 3.11, "CCSD(T)": 3.1}, {"member": "e⁻ + GaFBr2 → GaBr2 + F⁻ (X = F)", "ωB97M-V": 1.74, "PBE0-D3(BJ)": 1.71, "r²SCAN-D4": 1.76, "B2GP-PLYP-D3(BJ)": 1.75, "CCSD(T)": 1.87}, {"member": "e⁻ + GaClBr2 → GaBr2 + Cl⁻ (X = Cl)", "ωB97M-V": 0.45, "PBE0-D3(BJ)": 0.46, "r²SCAN-D4": 0.43, "B2GP-PLYP-D3(BJ)": 0.51, "CCSD(T)": 0.56}, {"member": "e⁻ + GaBr3 → GaBr2 + Br⁻ (X = Br)", "ωB97M-V": 0.16, "PBE0-D3(BJ)": 0.18, "r²SCAN-D4": 0.14, "B2GP-PLYP-D3(BJ)": 0.25, "CCSD(T)": 0.25}, {"member": "e⁻ + GaBr2I → GaBr2 + I⁻ (X = I)", "ωB97M-V": -0.18, "PBE0-D3(BJ)": -0.13, "r²SCAN-D4": -0.2, "B2GP-PLYP-D3(BJ)": -0.03, "CCSD(T)": -0.1}], "agreement": {"margin": 0.05, "all methods": {"on_each_member's_sign": {"agree": 5, "disagree": 0, "too_close_to_tell": 1}, "on_each_pair's_order": {"agree": 15, "disagree": 0}}, "PBE0-D3(BJ) against ωB97M-V": {"on_each_member's_sign": {"agree": 6, "disagree": 0}, "on_each_pair's_order": {"agree": 15, "disagree": 0}, "mean_difference": 0.02, "mean_absolute_difference_as_percent_of_the_mean_size": 2.3, "mean_absolute_difference_in_changes_between_members_as_percent_of_their_mean_size": 2.1}, "r²SCAN-D4 against ωB97M-V": {"on_each_member's_sign": {"agree": 6, "disagree": 0}, "on_each_pair's_order": {"agree": 15, "disagree": 0}, "mean_difference": -0.02, "mean_absolute_difference_as_percent_of_the_mean_size": 2.0, "mean_absolute_difference_in_changes_between_members_as_percent_of_their_mean_size": 1.7}, "B2GP-PLYP-D3(BJ) against ωB97M-V": {"on_each_member's_sign": {"agree": 5, "disagree": 0, "too_close_to_tell": 1}, "on_each_pair's_order": {"agree": 15, "disagree": 0}, "mean_difference": 0.0917, "mean_absolute_difference_as_percent_of_the_mean_size": 6.9, "mean_absolute_difference_in_changes_between_members_as_percent_of_their_mean_size": 4.8}, "CCSD(T) against ωB97M-V": {"on_each_member's_sign": {"agree": 6, "disagree": 0}, "on_each_pair's_order": {"agree": 15, "disagree": 0}, "mean_difference": 0.0933, "mean_absolute_difference_as_percent_of_the_mean_size": 7.0, "mean_absolute_difference_in_changes_between_members_as_percent_of_their_mean_size": 2.1}}}, {"quantity": "the threshold at 0 K of dissociative ionisation, in eV", "methods_and_checks": ["A threshold is the least energy that an electron has to bring for the parts at rest, with no barrier or resonance calculated, and a negative one means that the step gives out energy. Single points in PySCF, in a triple-zeta basis with diffuse functions (quadruple zeta for CCSD(T)), on ωB97X-D3(BJ) structures, with a shared spin–orbit shift and, unless the value is vertical, zero-point energy. A member may never have been made. Each ion has the lowest form that any start reached. Other isomers weren't searched for, and may lie lower. The check that follows covers only the members that are marked as within it. On 16 measured thresholds of dissociative ionisation (of halomethanes, three hydrides and three carbonyls), ωB97M-V is off by a mean of 0.25 eV (2.1%), which passes the limit of 3% that was set beforehand, as do its trends."], "members": [{"member": "e⁻ + GaHBr2 → GaBr2⁺ + H + 2 e⁻ (X = H)", "ωB97M-V": 10.99, "PBE0-D3(BJ)": 10.88, "r²SCAN-D4": 11.01, "B2GP-PLYP-D3(BJ)": 10.87, "CCSD(T)": 11.02}, {"member": "e⁻ + GaMeBr2 → GaBr2⁺ + CH3 + 2 e⁻ (X = Me)", "ωB97M-V": 10.93, "PBE0-D3(BJ)": 10.86, "r²SCAN-D4": 10.8, "B2GP-PLYP-D3(BJ)": 10.83, "CCSD(T)": 10.95}, {"member": "e⁻ + GaFBr2 → GaBr2⁺ + F + 2 e⁻ (X = F)", "ωB97M-V": 12.9, "PBE0-D3(BJ)": 12.79, "r²SCAN-D4": 12.99, "B2GP-PLYP-D3(BJ)": 12.88, "CCSD(T)": 13.01}, {"member": "e⁻ + GaClBr2 → GaBr2⁺ + Cl + 2 e⁻ (X = Cl)", "ωB97M-V": 11.86, "PBE0-D3(BJ)": 11.84, "r²SCAN-D4": 11.94, "B2GP-PLYP-D3(BJ)": 11.8, "CCSD(T)": 11.88}, {"member": "e⁻ + GaBr3 → GaBr2⁺ + Br + 2 e⁻ (X = Br)", "ωB97M-V": 11.22, "PBE0-D3(BJ)": 11.3, "r²SCAN-D4": 11.41, "B2GP-PLYP-D3(BJ)": 11.26, "CCSD(T)": 11.31}, {"member": "e⁻ + GaBr2I → GaBr2⁺ + I + 2 e⁻ (X = I)", "ωB97M-V": 10.57, "PBE0-D3(BJ)": 10.69, "r²SCAN-D4": 10.75, "B2GP-PLYP-D3(BJ)": 10.66, "CCSD(T)": 10.64}], "agreement": {"margin": 0.05, "all methods": {"on_each_member's_sign": {"agree": 6, "disagree": 0}, "on_each_pair's_order": {"agree": 13, "disagree": 0, "too_close_to_tell": 2}}, "PBE0-D3(BJ) against ωB97M-V": {"on_each_member's_sign": {"agree": 6, "disagree": 0}, "on_each_pair's_order": {"agree": 14, "disagree": 0, "too_close_to_tell": 1}, "mean_difference": -0.0183, "mean_absolute_difference_as_percent_of_the_mean_size": 0.7, "mean_absolute_difference_in_changes_between_members_as_percent_of_their_mean_size": 12.1}, "r²SCAN-D4 against ωB97M-V": {"on_each_member's_sign": {"agree": 6, "disagree": 0}, "on_each_pair's_order": {"agree": 14, "disagree": 0, "too_close_to_tell": 1}, "mean_difference": 0.0717, "mean_absolute_difference_as_percent_of_the_mean_size": 1.0, "mean_absolute_difference_in_changes_between_members_as_percent_of_their_mean_size": 14.2}, "B2GP-PLYP-D3(BJ) against ωB97M-V": {"on_each_member's_sign": {"agree": 6, "disagree": 0}, "on_each_pair's_order": {"agree": 14, "disagree": 0, "too_close_to_tell": 1}, "mean_difference": -0.0283, "mean_absolute_difference_as_percent_of_the_mean_size": 0.6, "mean_absolute_difference_in_changes_between_members_as_percent_of_their_mean_size": 10.3}, "CCSD(T) against ωB97M-V": {"on_each_member's_sign": {"agree": 6, "disagree": 0}, "on_each_pair's_order": {"agree": 15, "disagree": 0}, "mean_difference": 0.0567, "mean_absolute_difference_as_percent_of_the_mean_size": 0.5, "mean_absolute_difference_in_changes_between_members_as_percent_of_their_mean_size": 4.8}}}, {"quantity": "the threshold at 0 K of dissociative attachment, with the electron on what remains, in eV", "methods_and_checks": ["A threshold is the least energy that an electron has to bring for the parts at rest, with no barrier or resonance calculated, and a negative one means that the step gives out energy. Single points in PySCF, in a triple-zeta basis with diffuse functions (quadruple zeta for CCSD(T)), on ωB97X-D3(BJ) structures, with a shared spin–orbit shift and, unless the value is vertical, zero-point energy. A member may never have been made. Each ion has the lowest form that any start reached. Other isomers weren't searched for, and may lie lower. Thresholds of attachment aren't checked against measurements."], "members": [{"member": "e⁻ + GaHBr2 → GaBr2⁻ + H (X = H)", "ωB97M-V": 0.0, "PBE0-D3(BJ)": -0.01, "r²SCAN-D4": 0.07, "B2GP-PLYP-D3(BJ)": 0.01, "CCSD(T)": 0.06}, {"member": "e⁻ + GaMeBr2 → GaBr2⁻ + CH3 (X = Me)", "ωB97M-V": -0.06, "PBE0-D3(BJ)": -0.03, "r²SCAN-D4": -0.13, "B2GP-PLYP-D3(BJ)": -0.02, "CCSD(T)": -0.01}, {"member": "e⁻ + GaFBr2 → GaBr2⁻ + F (X = F)", "ωB97M-V": 1.92, "PBE0-D3(BJ)": 1.9, "r²SCAN-D4": 2.05, "B2GP-PLYP-D3(BJ)": 2.03, "CCSD(T)": 2.05}, {"member": "e⁻ + GaClBr2 → GaBr2⁻ + Cl (X = Cl)", "ωB97M-V": 0.87, "PBE0-D3(BJ)": 0.95, "r²SCAN-D4": 1.0, "B2GP-PLYP-D3(BJ)": 0.94, "CCSD(T)": 0.92}, {"member": "e⁻ + GaBr3 → GaBr2⁻ + Br (X = Br)", "ωB97M-V": 0.23, "PBE0-D3(BJ)": 0.41, "r²SCAN-D4": 0.47, "B2GP-PLYP-D3(BJ)": 0.41, "CCSD(T)": 0.35}, {"member": "e⁻ + GaBr2I → GaBr2⁻ + I (X = I)", "ωB97M-V": -0.42, "PBE0-D3(BJ)": -0.2, "r²SCAN-D4": -0.19, "B2GP-PLYP-D3(BJ)": -0.19, "CCSD(T)": -0.32}], "agreement": {"margin": 0.05, "all methods": {"on_each_member's_sign": {"agree": 4, "disagree": 0, "too_close_to_tell": 2}, "on_each_pair's_order": {"agree": 14, "disagree": 0, "too_close_to_tell": 1}}, "PBE0-D3(BJ) against ωB97M-V": {"on_each_member's_sign": {"agree": 4, "disagree": 0, "too_close_to_tell": 2}, "on_each_pair's_order": {"agree": 14, "disagree": 0, "too_close_to_tell": 1}, "mean_difference": 0.08, "mean_absolute_difference_as_percent_of_the_mean_size": 15.4, "mean_absolute_difference_in_changes_between_members_as_percent_of_their_mean_size": 12.4}, "r²SCAN-D4 against ωB97M-V": {"on_each_member's_sign": {"agree": 5, "disagree": 0, "too_close_to_tell": 1}, "on_each_pair's_order": {"agree": 15, "disagree": 0}, "mean_difference": 0.122, "mean_absolute_difference_as_percent_of_the_mean_size": 24.9, "mean_absolute_difference_in_changes_between_members_as_percent_of_their_mean_size": 13.8}, "B2GP-PLYP-D3(BJ) against ωB97M-V": {"on_each_member's_sign": {"agree": 4, "disagree": 0, "too_close_to_tell": 2}, "on_each_pair's_order": {"agree": 14, "disagree": 0, "too_close_to_tell": 1}, "mean_difference": 0.107, "mean_absolute_difference_as_percent_of_the_mean_size": 18.3, "mean_absolute_difference_in_changes_between_members_as_percent_of_their_mean_size": 10.6}, "CCSD(T) against ωB97M-V": {"on_each_member's_sign": {"agree": 4, "disagree": 0, "too_close_to_tell": 2}, "on_each_pair's_order": {"agree": 15, "disagree": 0}, "mean_difference": 0.085, "mean_absolute_difference_as_percent_of_the_mean_size": 14.6, "mean_absolute_difference_in_changes_between_members_as_percent_of_their_mean_size": 4.4}}}]}